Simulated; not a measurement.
{"formula": "Sc2V4Si5", "space_group": "Ibam", "property": "relaxed structure and formation energy", "method": {"name": "r²SCAN", "program": "dft", "known_error": "On magnetic metals in our tests, it missed measured formation enthalpies by 0.08 eV per atom and volumes by 2% on average. Its competing phases and elements may have used any of our builds. Put on one zero, their energies agreed within 0.13 meV per atom in nine of ten, but about one magnetic run in fifty ended in another state."}, "notes": ["A learned potential took the relaxation's first steps, and DFT finished it. No distortion of lower symmetry was looked for, except any that an order of spins or orbitals brings, so the crystal may be unstable against one.", "The hull is built from a list of measured and predicted phases of these elements, in the same method. Most of those were relaxed by a learned potential and then loosely by DFT, which in a few left the potential's cell as it was.", "In our tests the cohesive energies of 22 transition metals missed by 0.4 eV per atom on average, and a compound carries its elements' errors in proportion.", "A label such as V1 counts that element's sites, in the structure's order.", "The formation energy is relative to hcp Sc (ferromagnetic in r²SCAN, unlike the real metal; the moments lower that metal by about 40 meV per Sc atom), bcc V and diamond Si.", "Our list of phases has no other structure of this formula, so none was compared.", "r²SCAN can give a metal moments that are too large, or that the real one lacks, and can choose the wrong order."], "caution": "Some of these results are doubtful; see the notes after them.", "values": {"formation_energy_eV_per_atom": -0.725, "energy_above_hull_meV_per_atom": 14, "cohesive_energy_eV_per_atom": 5.28, "band_gap_eV": 0.0, "states_at_fermi_level_per_eV_per_atom": 0.23, "unenhanced_sommerfeld_coefficient_mJ_per_K2_per_mol_of_atoms": 0.54, "density_g_per_cm3": 4.56, "volume_Å3_per_atom": 14.36, "magnetic_order": "antiferromagnetic", "kind_of_order_is_decided_in_this_method": true, "net_moment_μB_per_formula_unit": 0.0, "dimensions_of_bonding": 3, "is_polar": false, "nearest_neighbours_Å": {"V–Si": 2.41, "Si–Si": 2.42, "Sc–Si": 2.66}, "neighbours": {"Sc": "7 Si at 2.66 to 2.83 Å, 7 V (2 at 3.01, 3 at 3.18 and 2 at 3.28 Å) and 2 Sc at 3.10 Å", "V1": "6 Si (2 at 2.47, 2 at 2.60 and 2 at 2.63 Å), 4 V (2 at 2.50 and 2 at 3.07 Å) and 4 Sc (2 at 3.18 and 2 at 3.28 Å)", "V2": "7 Si at 2.41 to 2.80 Å, 3 Sc (2 at 3.01 and 1 at 3.18 Å) and 4 V (2 at 3.07 and 2 at 3.21 Å)", "Si1": "2 Si at 2.50 Å, 4 V at 2.54 Å and 4 Sc at 2.80 Å", "Si2": "6 V at 2.41 to 2.80 Å, 3 Si (1 at 2.42 and 2 at 2.78 Å) and 1 Sc at 2.66 Å", "Si3": "5 V (1 at 2.49, 2 at 2.60 and 2 at 2.63 Å), 4 Sc (1 at 2.75, 1 at 2.76 and 2 at 2.83 Å) and 2 Si at 2.87 Å"}, "lowest_mixture_of_other_formulas": [{"formula": "Sc2V3Si4", "space_group": "P4_12_12", "share_of_atoms": 0.818, "formation_energy_eV_per_atom": -0.78, "structure_is_from": "the Materials Project"}, {"formula": "V5Si3", "space_group": "I4/mcm", "share_of_atoms": 0.104, "formation_energy_eV_per_atom": -0.622, "structure_is_from": "the Materials Project"}, {"formula": "VSi2", "space_group": "P6_222", "share_of_atoms": 0.078, "formation_energy_eV_per_atom": -0.464, "structure_is_from": "the Materials Project"}], "energy_above_that_mixture_meV_per_atom": 14}, "structure": {"cell": {"a": 7.73, "b": 16.383, "c": 4.991}, "sites": [["Sc", "8j", 0.1194, 0.142, 0], ["V", "8g", 0, 0.3117, 0.25], ["V", "8j", 0.2447, 0.4384, 0], ["Si", "4a", 0, 0, 0.25], ["Si", "8j", 0.0799, 0.5637, 0], ["Si", "8j", 0.2053, 0.788, 0]], "relaxed_in": "r²SCAN", "before_relaxation": {"source": "a guess, made by putting other elements into another crystal's structure, and relaxing or resizing it with learned potentials", "space_group": "Ibam", "cell": {"a": 7.748, "b": 16.421, "c": 5.012}, "sites": [["Sc", "8j", 0.1184, 0.1419, 0], ["V", "8g", 0, 0.3121, 0.25], ["V", "8j", 0.2432, 0.4372, 0], ["Si", "4a", 0, 0, 0.25], ["Si", "8j", 0.0807, 0.5632, 0], ["Si", "8j", 0.2057, 0.7877, 0]]}}, "notes_on_the_results": {"notes": ["The states at the Fermi level are averaged over about 0.1 eV. Its bands overlap so little that this average may be what gives it most of them, so they and the Sommerfeld coefficient are only rough.", "The relaxed crystal is itself among the listed phases, one built by analogy with a form of Sc₂Cr₄Si₅.", "It has no gap, as the valence and conduction bands overlap, by at least 0.12 eV."]}, "run_times": {"relaxation_and_ground_state": ["The learned potential PET-OMat, first guess at the structure, which DFT may not use (22 atoms): 12 s on 4 vCPUs (AMD EPYC).", "r²SCAN single point, 2 runs (22 atoms): 19 s (135 k-points, light settings) and 30 s (36 k-points, spin-polarised) on 4 vCPUs (AMD EPYC).", "r²SCAN single point, 15 runs (spin-polarised): from 14 s (22 atoms, 135 k-points, light settings) to 4.1 min (44 atoms, 120 k-points, light settings) on 16 vCPUs (AMD EPYC), summing to 15 min.", "r²SCAN relaxation, 2 runs (22 atoms, 135 k-points, spin-polarised, 5 steps): 40 to 43 s each on 16 vCPUs (AMD EPYC).", "r²SCAN single point, 2 runs (spin-polarised, light settings): 75 s (22 atoms, 135 k-points) and 79 s (44 atoms, 80 k-points) on 16 vCPUs (AMD EPYC).", "r²SCAN single point with band energies, 3 runs (22 atoms, 320 k-points, spin-polarised): from 64 s (bands at 45 k-points) to 2.0 min (bands at 136 k-points) on 16 vCPUs (AMD EPYC), summing to 4.7 min.", "Together these used 6.4 vCPU-hours."]}}